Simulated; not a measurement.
{"formula": "Cu3O2(SeO4)", "space_group": "Cmc2_1", "property": "magnetic ground state among collinear orders", "method": {"name": "r²SCAN", "program": "dft", "known_error": "On oxides and halides that come out as metals without a U in our tests, it told rightly whether a magnet has a net moment or is an antiferromagnet in 25 of 44, and gave moments to 32 of 38 that have no magnetic order. Its competing phases and elements may have used any of our builds. Put on one zero, their energies agreed within 0.13 meV per atom in nine of ten, but about one magnetic run in fifty ended in another state."}, "notes": ["The moments are spins alone, and a site's is that within a sphere whose radius is about 0.4 of its atom's shortest bond.", "A label such as Cu1 counts that element's sites, in the structure's order.", "Without a U, r²SCAN can turn an insulating oxide or halide with moments into a metal.", "r²SCAN can give a metal moments that are too large, or that the real one lacks, and can choose the wrong order."], "caution": "Some of these results are doubtful; see the notes after them.", "structure": {"cell": {"a": 8.184, "b": 10.402, "c": 5.51}, "sites": [["Cu", "4a", 0, 0.0148, 0], ["Cu", "8b", 0.193, 0.3815, 0.118], ["Se", "4a", 0, 0.3283, 0.6507], ["O", "4a", 0, 0.2881, 0.9489], ["O", "4a", 0, 0.4887, 0.6361], ["O", "8b", 0.1507, 0.0072, 0.748], ["O", "8b", 0.1648, 0.2728, 0.5155]], "relaxed_in": "r²SCAN", "starting_structure": "a calculated one from the Alexandria database"}, "values": {"magnetic_order": "ferromagnetic", "kind_of_order_is_decided_in_this_method": true, "net_moment_μB_per_formula_unit": 1.0, "magnetisation_T": 0.099, "site_moments_μB": {"Cu1": -0.17, "Cu2": 0.44, "O1": 0.03, "O2": 0.06, "O3": 0.05, "O4": 0.03}, "spin_polarisation_at_fermi_level_percent": -100, "whole_band_gap_of_the_insulating_spin_eV": 1.08, "list_of_orders": [{"order": "parallel spins", "energy_meV_per_magnetic_atom": 0}, {"order": "spins opposed in all of the Cu1–Cu2 pairs at 2.94 Å, none of the Cu2–Cu2 pairs at 3.16 Å, all of the Cu1–Cu2 pairs at 3.45 Å, none of the Cu2–Cu2 pairs at 3.70 Å and all at 3.99 Å", "energy_meV_per_magnetic_atom": 17.0}, {"order": "spins opposed in all of the Cu1–Cu2 pairs at 2.94 Å, all of the Cu2–Cu2 pairs at 3.16 Å, all of the Cu1–Cu2 pairs at 3.45 Å, half of the Cu2–Cu2 pairs at 3.70 Å and half at 3.99 Å (0.4 μB on only 5/6 of the Cu)", "energy_meV_per_magnetic_atom": 22}]}, "ground_state": {"method": "r²SCAN", "program": "dft", "energy_above_hull_meV_per_atom": 107}, "notes_on_the_results": {"notes": ["By their coarse meshes of k-points, the list's energies can be several meV off.", "The polarisation is averaged over about 0.1 eV, and is negative since it favours the minority spin.", "This is the lowest state found from 13 collinear starts. The list's distances and energies, per magnetic atom, are from rougher runs with fewer k-points, on the structure relaxed from parallel spins. With the two compared states relaxed and with the full k-points, the best other state lies 16.1 meV per magnetic atom higher. The list leaves out further states, from +24 up. The atoms that count as magnetic here are 2/3 of the Cu.", "It is a half-metal, with its gap in the majority spin."]}}